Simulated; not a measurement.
{"formula": "SrBi2SnS6", "space_group": "R3", "property": "surface energy and band edges", "of": {"face": "(1 0 -1 4)", "terminations": ["S, with S at 0.93 Å and S at 1.11 Å beneath it as cut", "S, with S at 0.85 Å and S at 0.96 Å beneath it as cut"]}, "method": {"name": "r²SCAN+rVV10 on a slab", "program": "dft"}, "notes": ["The cut breaks 5.6 Bi–S (2.80 to 2.85 Å), 4.2 Sr–S (2.87 to 3.04 Å) and 1.4 Sn–S (2.60 Å) bonds per nm², for the two new faces together.", "The slab's two sides differ, so its energy and stress are their means, and any pair of numbers is in the order of the terminations.", "The slab is bare and stoichiometric. A learned potential (PET-OMat) chose its cut.", "The values leave out spin–orbit coupling.", "The remaining notes are on the crystal's structure and ground state.", "Without spin–orbit coupling, the gap in r²SCAN+rVV10 of a compound of Pb, Bi or Po can be far wider than the real one, as it is in PbTe and Bi₂Te₃.", "With spin–orbit coupling a gap in r²SCAN+rVV10 is usually too narrow, so it needn't be nearer the real one than the gap without."], "caution": "Some of these results are doubtful; see the notes after them.", "values": {"mean_surface_energy_J_per_m2": null, "ionisation_energy_eV": null, "electron_affinity_eV": null}, "structure": {"cell": {"a": 7.027, "c": 18.532}, "sites": [["Sr", "3a", 0, 0, 0], ["Bi", "3a", 0, 0, 0.2047], ["Bi", "3a", 0, 0, 0.7132], ["Sn", "3a", 0, 0, 0.5136], ["S", "9b", 0.0382, 0.3371, 0.1102], ["S", "9b", 0.0629, 0.6836, 0.272]], "relaxed_in": "r²SCAN+rVV10", "starting_structure": "a calculated one from the Alexandria database", "slab": {"atoms": 50, "thickness_A": 18.4, "surface_cell": {"a": 7.03, "b": 10.2, "gamma": 90.0}}}, "ground_state": {"method": "r²SCAN+rVV10", "program": "dft", "energy_above_hull_meV_per_atom": 90, "magnetic_order": "none"}, "notes_on_the_results": {"notes": ["As cut, the slab has an electric field inside, from a polar cut or from charge that passes between its sides, and it wasn't relaxed. Another termination of this face needn't have one. Such a field tilts a slab's levels, and makes its energy depend on its thickness. So its figures are unreliable, and none is given as a value."], "on_the_method": {"known_error": "None applies, since it gives no value."}}, "run_times": {"this_property": ["The learned potential PET-OMat, first guess at the structure, which DFT may not use (10 atoms): 10 s on 4 vCPUs (Intel Xeon).", "The learned potential PET-OMat, screening and relaxations of candidate slabs, 5 runs (at most 128 atoms): from 67 s (1 face) to 9.4 min (14 faces) on 16 vCPUs (AMD EPYC), summing to 16 min.", "r²SCAN+rVV10 single point, 28 runs: from 6 s (20 atoms, 30 k-points) to 4.4 min (120 atoms, 20 k-points, cell with vacuum) on 16 vCPUs, summing to 35 min.", "r²SCAN+rVV10 single point, 5 runs (10 atoms): from 14 s (45 k-points) to 20 s (36 k-points) on 4 vCPUs (Intel Xeon), summing to 78 s.", "r²SCAN+rVV10 relaxation in a fixed cell, 6 runs (cell with vacuum): from 15 s (30 atoms, 9 k-points, 6 steps) to 3.2 min (80 atoms, 15 k-points, 9 steps) on 16 vCPUs (AMD EPYC), summing to 7.7 min.", "r²SCAN+rVV10 single point with band energies (40 atoms, 64 k-points, bands at 8 k-points, cell with vacuum): 64 s on 16 vCPUs (Intel Xeon).", "r²SCAN+rVV10 single point with band energies, 2 runs (10 atoms, bands at 1 k-point): 14 s (3×3×3 k-mesh) and 19 s (4×4×4 k-mesh) on 4 vCPUs (Intel Xeon).", "HSE06 single point with band energies (10 atoms, 4×4×4 k-mesh, bands at 2 k-points): 37 s on 16 vCPUs (AMD EPYC).", "HSE06 single point, 2 runs (cell with vacuum): 41 s (30 atoms, 9 k-points) and 4.4 min (60 atoms, 6 k-points) on 16 vCPUs (AMD EPYC).", "Together these used 18 vCPU-hours.", "These runs were for 8 cuts of its faces together."]}}